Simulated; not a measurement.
{"formula": "HgAl2S4", "space_group": "I-4", "property": "Seebeck coefficient against doping and temperature", "of": {"carriers": "electrons"}, "method": {"name": "Boltzmann equation at a constant relaxation time, on r²SCAN's bands with spin–orbit coupling", "program": "The DFT code and BoltzTraP2 26.3.1", "known_error": "In our only tests with gaps over 1 eV in r²SCAN, on three oxides and TiCoSb, whose gaps reach 2.2 eV, it fell short of all 14 measured coefficients, typically by a third."}, "notes": ["BoltzTraP2 interpolated the bands from 246 k-points that symmetry leaves distinct, and misses further points near the edges by about 1 meV.", "Each mass is that of one parabolic band with as many electrons and the same conductivity or Seebeck coefficient.", "The values without an axis are for grains of all orientations side by side.", "While one sign of carrier conducts, the coefficient depends on how the relaxation time changes with energy, and not on its length. The second set of values has scattering in proportion to the density of states, which in doped crystals missed measurements by more, nearly always falling short, and sometimes had the wrong sign.", "Doping only moves the Fermi level in the static crystal's bands, which is crude at 10²¹ per cm³. Phonon drag and polarons are left out, and whether the crystal can be so doped or so heated isn't calculated.", "The remaining notes are on the crystal's structure and ground state.", "The gap in r²SCAN is typically 20 to 30% too narrow, by our tests."], "caution": "Some of these results are doubtful; see the notes after them.", "values": {"net_doping_per_cm3": [1e+18, 1e+19, 1e+20, 1e+21], "seebeck_coefficient_microvolt_per_K": {"300 K": [-336, -154, -44, null], "600 K": [-428, -236, -88, null], "900 K": [-489, -295, -134, null]}, "seebeck_coefficient_with_scattering_by_density_of_states_microvolt_per_K": {"300 K": [-284, -112, -19, null], "600 K": [-372, -183, -40, null], "900 K": [-424, -230, -63, null]}, "seebeck_coefficient_by_axis_microvolt_per_K": {"a": {"300 K": [-336, -154, -44, null], "600 K": [-429, -237, -89, null], "900 K": [-492, -298, -138, null]}, "c": {"300 K": [-335, -153, -42, null], "600 K": [-425, -233, -82, null], "900 K": [-481, -286, -118, null]}}, "conductivity_over_relaxation_time_1e18_per_ohm_m_s": {"300 K": [0.095, 0.92, 7.7, null], "600 K": [0.088, 0.87, 7.5, null], "900 K": [0.081, 0.8, 7.0, null]}, "conductivity_over_relaxation_time_by_axis_1e18_per_ohm_m_s": {"a": {"300 K": [0.11, 1.1, 9.1, null], "600 K": [0.1, 1.0, 8.8, null], "900 K": [0.095, 0.94, 8.3, null]}, "c": {"300 K": [0.064, 0.62, 5.0, null], "600 K": [0.059, 0.58, 4.8, null], "900 K": [0.053, 0.52, 4.4, null]}}, "fermi_level_above_the_conduction_band_bottom_eV": {"300 K": [-0.03, 0.04, 0.24, null], "600 K": [-0.13, 0.0, 0.22, null], "900 K": [-0.25, -0.06, 0.19, null]}, "conductivity_mass_in_electron_masses": {"300 K": [0.3, 0.3, 0.36, null], "600 K": [0.32, 0.33, 0.38, null], "900 K": [0.35, 0.35, 0.4, null]}, "seebeck_mass_in_electron_masses": {"300 K": [0.29, 0.29, 0.32, null], "600 K": [0.3, 0.3, 0.33, null], "900 K": [0.32, 0.33, 0.37, null]}, "highest_power_factor_over_relaxation_time_1e10_W_per_m_K2_s": {"300 K": 2.7, "600 K": 11, "900 K": 23}, "doping_at_that_power_factor_per_cm3": {"300 K": 4e+20, "600 K": 5e+20, "900 K": 6e+20}, "seebeck_coefficient_at_that_power_factor_microvolt_per_K": {"300 K": -34, "600 K": -65, "900 K": -90}, "with_a_coefficient_of_at_least_100_microvolt_per_K": {"highest_power_factor_over_relaxation_time_1e10_W_per_m_K2_s": {"300 K": 2.2, "600 K": 6.1, "900 K": 16}, "doping_at_that_power_factor_per_cm3": {"300 K": 1e+19, "600 K": 4e+19, "900 K": 3e+20}, "seebeck_coefficient_at_that_power_factor_microvolt_per_K": {"300 K": -131, "600 K": -132, "900 K": -100}}, "gap_of_these_bands_eV": 2.48}, "structure": {"cell": {"a": 5.581, "c": 10.233}, "sites": [["Hg", "2a", 0, 0, 0], ["Al", "2b", 0, 0, 0.5], ["Al", "2c", 0, 0.5, 0.25], ["S", "8g", 0.2331, 0.2199, 0.6352]], "relaxed_in": "r²SCAN", "starting_structure": "a measured one from the Crystallography Open Database"}, "ground_state": {"method": "r²SCAN", "program": "dft", "energy_above_hull_meV_per_atom": 0, "magnetic_order": "none"}, "notes_on_the_results": {"notes": ["The bands have a gap of 2.48 eV, against a gap of 2.49 eV without spin–orbit coupling.", "Within 0.3 eV of their bottom, the conduction bands have minima at Γ (one valley).", "A null Seebeck coefficient at one doping is where the Fermi level would lie over 0.5 eV beyond the gap, which wasn't calculated.", "The highest power factor is sought among the dopings of 10¹⁷ to 10²¹ per cm³ that give the coefficient the carriers' own sign, and leave the Fermi level within 0.5 eV of the gap. At 300, 600 and 900 K it is still rising at one of those limits. At 300, 600 and 900 K its coefficient is under 100 μV/K in size, so the carriers' own conduction of heat would leave a poor thermoelectric."]}, "run_times": {"this_property": ["r²SCAN+SOC single point with band energies, 3 runs (7 atoms, 4×4×4 k-mesh): from 5 s (bands at 39 k-points) to 19 s (bands at 223 k-points) on 16 vCPUs (AMD EPYC), summing to 30 s.", "BoltzTraP2, band interpolation and Boltzmann transport (7 atoms, 14 bands, 246 irreducible k-points): 6 s on 4 vCPUs (AMD EPYC).", "BoltzTraP2, band interpolation and search for valleys (7 atoms, 14 bands, 246 irreducible k-points): 3 s on 4 vCPUs (AMD EPYC).", "Together these used 8.6 vCPU-minutes."]}}